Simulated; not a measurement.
{"material": "amorphous SiO₂/largely crystalline HfO₂ with an oxide layer of 75% Zr and 25% Nb", "family": "dipole layers between amorphous silica and largely crystalline hafnia", "design": {"dopant": "Nb", "codopant": "Zr", "share": 75}, "added_cations_1e14_per_cm2": {"Nb": 1.81, "Zr": 5.44}, "method": "Learned potentials made this structure. NEP89 quenched the two films, and PET-MAD relaxed them, and then, with every mass set to 25 u, melted the middle of the stack at 5000 K, held it at 3200 K for 4.5 ps, cooled it to 1400 K in 9 ps and then to 100 K, and relaxed it. r²SCAN at 500 eV (PAW, Γ point, dipole correction) then relaxed it for up to 12 steps, towards 0.12 eV/Å. Atoms tagged 0 stayed where the potentials put them, and those tagged 2 moved as one body. The undoped stacks' and crystalline oxides' values were calculated beforehand in the DFT code, with the same PAW files. A threshold shift is the vacuum step of a blank, which is the same stack with a layer of HfO₂, less this stack's.", "check_against_measurements": "This method missed its check: for six elements, differences between mean shifts were 0.32 V off, where 0.25 was allowed and predicting no change gives 0.44. That supports a large change's direction, and not its size. The other quantities are unchecked. No measured shift was compared for Nb. No measured shift was compared for Zr.", "limits": "There is no silicon channel, gate metal or fixed charge, and the layer was put at the interface by hand. The potentials have no explicit long-range electrostatics. PET-MAD's energies favour large dipoles more than r²SCAN's do, so it probably exaggerates differences between layers. The slab's free faces can set its gap. The melt's height is fixed by an assumed volume for each oxide, which the added thickness mostly repeats.", "note": "This is one small glass. Its step scatters from glass to glass by 0.6 to 1.2 V, depending on the layer, so only the mean of many is a prediction. A state's shares are as the DFT code divides it among the atoms, and another division would give other shares.", "zero_of_the_shifts": "The blank only adds HfO₂ to HfO₂, which should shift nothing, yet its vacuum step lies 0.26 ± 0.05 V from that of the stack with no layer, for an unknown cause. So the zero of these shifts is unsure by about that much, and those from the blank were mostly more negative than the measured ones. This layer's mean shift is negative from the blank and positive from the stack with no layer, so the calculation doesn't show which way it moves a threshold.", "threshold_shift_of_all_cells_V": {"mean": -0.087, "standard_error": 0.065, "cells": 128, "mean_from_the_stack_with_no_layer": 0.178}, "r2SCAN": {"vacuum_step_hafnia_less_silica_eV": -1.356, "slab_gap_eV": 3.877, "highest_filled_state_shares": {"O": 0.95, "Si": 0.0, "Hf": 0.03, "Zr": 0.0, "Nb": 0.02}, "lowest_empty_state_shares": {"O": 0.33, "Si": 0.01, "Hf": 0.1, "Zr": 0.1, "Nb": 0.46}, "threshold_shift_V": -0.013, "largest_force_left_eV_per_angstrom": 0.098, "dopants": {"Nb": {"effective_coordination_number": 4.76, "oxygen_bond_angstrom": 1.943, "share_of_its_oxygens_on_Si": 0.1, "share_of_its_oxygens_on_Hf": 0.6}, "Zr": {"effective_coordination_number": 4.49, "oxygen_bond_angstrom": 2.024, "share_of_its_oxygens_on_Si": 0.67, "share_of_its_oxygens_on_Hf": 0.1}}, "Si_O_Si_bridges": 39, "oxygens_on_one_Si": 18, "O_O_bonds": 0}, "structure_from_the_learned_potentials": {"cell_angstrom": [10.5, 10.5, 29.0], "elements": "O O Si O O O O Si Si O O Si O O O Si O O Si Si Si O O Si O O O Si O O Si Si O O O O O Si Si O O O Si Si O O Si O O Si O O O O O O O O O Si O Si Si O O O O Si Si O O Si Hf O O O Hf Hf O O O Hf O Hf O Hf Hf O O Hf Hf O O O O Hf O O O O Hf Hf O Hf Hf O O O O O O O O O Hf Hf Hf Hf O O O O O Hf O O Hf O O O O Hf O O O Hf Hf O O O Hf O O O Zr O O O O O O O Zr O O Nb O Zr O O O Zr Nb O O Zr O O Zr", "tags": "1000101110101100011011011111001100111011010100010001010111100101000010001122121211112122222221222112121221121122111212221221111111121222112212211111111111111111111111111", "positions_angstrom": [[6.753, 1.192, 10.374], [0.514, 7.755, 7.807], [7.578, 5.099, 5.846], [5.448, 2.96, 7.2], [9.367, 7.391, 14.54], [6.96, 9.418, 5.628], [8.504, 7.03, 11.661], [7.773, 2.328, 10.923], [2.614, 0.556, 9.271], [1.35, 4.02, 5.261], [8.564, 9.619, 15.797], [0.034, 3.964, 6.246], [1.248, 1.43, 9.466], [5.143, 9.148, 12.045], [3.249, 5.728, 5.491], [6.077, 6.374, 8.099], [7.47, 6.648, 5.272], [9.816, 6.077, 9.512], [10.18, 1.153, 9.837], [3.808, 7.034, 6.256], [5.722, 4.559, 10.41], [7.126, 3.768, 10.602], [5.039, 7.69, 5.427], [5.528, 6.577, 14.724], [0.715, 7.445, 11.186], [9.997, 0.07, 11.008], [7.412, 9.213, 10.201], [4.614, 4.094, 13.319], [6.71, 7.757, 7.532], [0.316, 5.029, 7.437], [6.484, 10.337, 9.48], [4.093, 9.265, 10.819], [4.504, 6.445, 7.63], [2.979, 3.756, 7.332], [8.042, 1.994, 12.528], [3.023, 10.496, 10.758], [10.06, 5.239, 12.174], [4.164, 3.02, 8.157], [9.915, 6.479, 11.066], [4.856, 0.148, 15.537], [4.05, 3.232, 5.009], [1.963, 6.157, 9.238], [5.555, 2.891, 5.593], [9.188, 8.998, 14.453], [9.461, 0.794, 8.44], [3.743, 1.508, 8.565], [9.966, 0.881, 6.91], [4.501, 5.429, 14.246], [0.534, 10.145, 6.597], [2.902, 4.169, 5.741], [2.411, 9.718, 8.337], [6.063, 6.017, 9.701], [6.595, 4.036, 5.081], [2.328, 5.491, 11.717], [0.008, 2.388, 6.633], [3.151, 9.131, 16.69], [3.206, 3.389, 13.093], [5.21, 4.704, 11.921], [3.332, 7.841, 10.738], [0.559, 6.25, 8.448], [9.084, 4.483, 5.68], [4.604, 9.104, 16.042], [1.488, 8.949, 7.251], [4.619, 3.811, 9.499], [8.576, 0.774, 6.1], [6.12, 1.372, 5.418], [6.996, 5.216, 7.381], [7.029, 0.372, 6.354], [2.158, 6.747, 10.759], [2.605, 8.134, 6.365], [6.599, 0.377, 7.979], [6.583, 7.89, 5.908], [1.673, 2.127, 18.819], [3.08, 9.264, 20.121], [6.569, 5.635, 23.983], [1.65, 0.387, 22.177], [4.372, 3.909, 19.808], [2.761, 9.134, 22.459], [3.603, 1.1, 18.102], [9.426, 3.885, 21.979], [5.013, 9.631, 9.521], [1.693, 5.714, 18.737], [0.97, 1.919, 16.814], [9.56, 3.93, 19.787], [4.126, 2.137, 23.948], [1.879, 9.037, 18.183], [0.174, 0.383, 23.564], [4.18, 0.387, 21.983], [9.375, 2.136, 23.939], [2.764, 2.136, 22.468], [8.01, 5.634, 22.456], [9.373, 5.639, 23.935], [6.57, 9.13, 23.984], [3.08, 2.078, 20.373], [1.317, 2.135, 23.991], [5.425, 0.381, 23.568], [4.177, 3.884, 21.984], [0.201, 5.59, 20.122], [0.628, 9.778, 16.715], [6.896, 3.882, 22.176], [4.291, 7.47, 19.918], [5.424, 7.382, 23.562], [6.688, 6.808, 13.52], [5.424, 3.883, 23.569], [8.012, 2.134, 22.461], [8.121, 4.162, 18.248], [0.476, 3.946, 18.204], [1.647, 3.885, 22.178], [5.531, 3.678, 17.996], [5.6, 2.274, 20.086], [9.424, 7.383, 21.972], [6.897, 0.383, 22.174], [5.445, 5.82, 19.434], [9.115, 1.736, 18.041], [7.079, 2.352, 18.514], [0.172, 3.884, 23.567], [7.101, 9.125, 18.427], [2.76, 5.636, 22.462], [1.316, 5.637, 23.985], [9.428, 0.388, 21.977], [5.647, 9.002, 19.896], [4.175, 7.382, 21.978], [6.569, 2.131, 23.988], [4.586, 0.486, 19.842], [0.252, 2.298, 20.22], [0.499, 7.615, 18.706], [9.57, 0.543, 19.836], [8.208, 2.151, 20.304], [3.053, 5.635, 20.382], [3.042, 7.261, 18.421], [1.74, 5.552, 16.702], [0.172, 7.384, 23.559], [8.461, 9.113, 20.344], [1.643, 7.385, 22.167], [4.127, 9.132, 23.934], [8.01, 9.133, 22.454], [6.735, 5.547, 17.913], [6.222, 0.503, 18.442], [6.894, 7.384, 22.166], [1.318, 9.131, 23.984], [9.352, 7.208, 19.869], [9.376, 9.135, 23.929], [4.125, 5.637, 23.939], [5.597, 2.996, 14.023], [9.91, 0.81, 12.874], [8.946, 9.935, 18.177], [0.949, 0.157, 19.152], [6.749, 2.115, 16.383], [7.891, 7.197, 18.373], [2.864, 3.87, 18.514], [9.269, 1.494, 14.924], [8.141, 9.499, 13.237], [1.383, 3.992, 12.724], [8.229, 5.575, 20.387], [9.273, 2.442, 10.297], [1.511, 3.783, 16.238], [5.737, 8.627, 17.113], [4.654, 1.863, 16.473], [4.766, 7.992, 14.855], [3.229, 3.121, 15.859], [0.694, 4.12, 14.61], [7.504, 2.537, 14.558], [9.789, 0.481, 16.623], [8.189, 4.334, 14.595], [0.684, 2.192, 12.435], [8.595, 5.92, 13.564], [6.278, 6.039, 16.062], [0.031, 9.762, 13.97], [7.012, 8.481, 11.991]]}, "structure_after_r2SCAN": {"cell_angstrom": [10.5, 10.5, 29.0], "elements": "O O Si O O O O Si Si O O Si O O O Si O O Si Si Si O O Si O O O Si O O Si Si O O O O O Si Si O O O Si Si O O Si O O Si O O O O O O O O O Si O Si Si O O O O Si Si O O Si Hf O O O Hf Hf O O O Hf O Hf O Hf Hf O O Hf Hf O O O O Hf O O O O Hf Hf O Hf Hf O O O O O O O O O Hf Hf Hf Hf O O O O O Hf O O Hf O O O O Hf O O O Hf Hf O O O Hf O O O Zr O O O O O O O Zr O O Nb O Zr O O O Zr Nb O O Zr O O Zr", "tags": "1000101110101100011011011111001100111011010100010001010111100101000010001122121211112122222221222112121221121122111212221221111111121222112212211111111111111111111111111", "positions_angstrom": [[6.831, 1.257, 10.389], [0.514, 7.755, 7.807], [7.578, 5.099, 5.846], [5.448, 2.96, 7.2], [9.386, 7.791, 14.838], [6.96, 9.418, 5.628], [8.743, 7.377, 11.77], [7.829, 2.428, 10.91], [2.625, 0.551, 9.27], [1.35, 4.02, 5.261], [8.678, 10.14, 16.002], [0.034, 3.964, 6.246], [1.263, 1.432, 9.447], [5.225, 9.263, 12.061], [3.249, 5.728, 5.491], [6.077, 6.374, 8.099], [7.47, 6.648, 5.272], [9.884, 6.133, 9.599], [10.191, 1.213, 9.819], [3.808, 7.034, 6.256], [5.714, 4.612, 10.413], [7.122, 3.833, 10.603], [5.039, 7.69, 5.427], [5.781, 6.914, 14.754], [0.897, 7.622, 11.082], [10.017, 0.212, 11.068], [7.501, 9.302, 10.223], [4.75, 4.381, 13.403], [6.71, 7.757, 7.532], [0.316, 5.029, 7.437], [6.554, 10.4, 9.498], [4.182, 9.316, 10.823], [4.504, 6.445, 7.63], [2.979, 3.756, 7.332], [8.156, 2.164, 12.516], [3.048, 10.494, 10.753], [10.232, 5.546, 12.288], [4.164, 3.02, 8.157], [10.064, 6.702, 11.102], [5.264, 0.533, 15.526], [4.05, 3.232, 5.009], [2.01, 6.193, 9.165], [5.555, 2.891, 5.593], [9.219, 9.398, 14.678], [9.461, 0.794, 8.44], [3.743, 1.508, 8.565], [9.966, 0.881, 6.91], [4.762, 5.753, 14.291], [0.534, 10.145, 6.597], [2.902, 4.169, 5.741], [2.411, 9.718, 8.337], [6.069, 6.046, 9.689], [6.595, 4.036, 5.081], [2.429, 5.582, 11.633], [0.008, 2.388, 6.633], [3.412, 9.664, 16.601], [3.303, 3.711, 13.322], [5.218, 4.86, 11.916], [3.512, 7.854, 10.658], [0.559, 6.25, 8.448], [9.084, 4.483, 5.68], [4.9, 9.511, 16.052], [1.488, 8.949, 7.251], [4.625, 3.821, 9.506], [8.576, 0.774, 6.1], [6.12, 1.372, 5.418], [6.996, 5.216, 7.381], [7.029, 0.372, 6.354], [2.285, 6.824, 10.653], [2.605, 8.134, 6.365], [6.599, 0.377, 7.979], [6.583, 7.89, 5.908], [2.028, 2.748, 18.871], [3.447, 9.918, 20.162], [6.951, 6.306, 24.01], [2.032, 1.058, 22.204], [4.741, 4.561, 19.842], [3.143, 9.805, 22.486], [3.852, 1.562, 18.147], [9.809, 4.556, 22.005], [5.086, 9.706, 9.538], [2.069, 6.361, 18.745], [1.258, 2.51, 16.874], [9.925, 4.598, 19.806], [4.509, 2.808, 23.974], [2.233, 9.692, 18.187], [0.557, 1.055, 23.591], [4.562, 1.059, 22.01], [9.758, 2.808, 23.965], [3.146, 2.808, 22.495], [8.393, 6.305, 22.482], [9.756, 6.311, 23.961], [6.953, 9.801, 24.01], [3.445, 2.724, 20.398], [1.7, 2.806, 24.018], [5.808, 1.052, 23.595], [4.56, 4.555, 22.011], [0.564, 6.257, 20.113], [0.913, 10.379, 16.722], [7.279, 4.554, 22.203], [4.669, 8.13, 19.936], [5.806, 8.053, 23.588], [6.893, 7.095, 13.508], [5.807, 4.554, 23.596], [8.395, 2.805, 22.488], [8.483, 4.802, 18.281], [0.838, 4.579, 18.217], [2.03, 4.556, 22.204], [5.924, 4.375, 18.106], [5.949, 2.874, 20.096], [9.807, 8.055, 21.999], [7.279, 1.054, 22.2], [5.816, 6.495, 19.491], [9.419, 2.362, 18.044], [7.405, 2.994, 18.538], [0.554, 4.556, 23.593], [7.438, 9.768, 18.346], [3.143, 6.308, 22.488], [1.699, 6.308, 24.012], [9.811, 1.06, 22.003], [6.029, 9.674, 19.88], [4.557, 8.053, 22.004], [6.952, 2.802, 24.014], [4.928, 1.091, 19.872], [0.599, 2.95, 20.24], [0.86, 8.28, 18.709], [9.911, 1.193, 19.877], [8.559, 2.809, 20.319], [3.419, 6.3, 20.399], [3.395, 7.926, 18.453], [2.143, 6.127, 16.705], [0.554, 8.055, 23.585], [8.817, 9.778, 20.375], [2.026, 8.056, 22.193], [4.509, 9.804, 23.96], [8.393, 9.805, 22.48], [7.095, 6.185, 17.968], [6.474, 1.148, 18.33], [7.277, 8.055, 22.193], [1.701, 9.803, 24.01], [9.711, 7.892, 19.88], [9.758, 9.806, 23.956], [4.508, 6.308, 23.966], [5.755, 3.273, 14.052], [10.032, 1.044, 12.899], [9.302, 10.572, 18.242], [1.272, 0.787, 19.183], [7.011, 2.71, 16.412], [8.245, 7.863, 18.389], [3.223, 4.497, 18.568], [9.486, 1.891, 14.919], [8.177, 9.818, 13.426], [1.501, 4.231, 12.794], [8.601, 6.254, 20.402], [9.31, 2.536, 10.228], [1.88, 4.344, 16.295], [5.971, 9.062, 17.202], [4.986, 2.215, 16.506], [5.053, 8.347, 14.909], [3.59, 3.566, 16.01], [0.944, 4.587, 14.708], [7.679, 2.866, 14.525], [10.092, 1.091, 16.671], [8.375, 4.647, 14.504], [0.803, 2.435, 12.45], [8.839, 6.318, 13.69], [6.62, 6.473, 16.066], [0.084, 10.059, 14.094], [7.149, 8.761, 12.092]]}, "run_times": ["melt and quench of 2 cells with the learned potential PET-MAD, 64 runs (169 atoms): 2,537 to 5,374 s each on 4 vCPUs (AMD EPYC, Intel Xeon).", "r²SCAN relaxation, 128 runs (169 atoms): 93 to 1,081 s each on 16 vCPUs (AMD EPYC, Intel Xeon).", "HSE06 single point, 4 runs (169 atoms): 486 to 819 s each on 16 vCPUs (AMD EPYC, Intel Xeon)."]}